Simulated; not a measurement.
{"formula": "Rb2Cd3Sn2S8", "space_group": "P-1", "property": "Mössbauer parameters", "of": {"nucleus": "119Sn"}, "method": {"name": "r²SCAN+rVV10", "program": "dft", "known_error": "In our tests its isomer shifts missed 27 measured ones by 0.12 mm/s on average, and its splittings were typically a quarter off, and too large for tin(II)."}, "notes": ["The parameters are for atoms at rest. Velocities are for the γ ray of 23.87 keV. The splitting has the sign of eQVzz, for the excited level's tabulated quadrupole moment Q of −132 mb (Stone, IAEA, INDC(NDS)-0833, 2021).", "The isomer shift is against CaSnO₃ or SnO₂, from the density at the nucleus by a straight line that is fitted to the measured shifts of 27 sites. How well it ranks similar crystals hasn't been tested.", "Spin–orbit coupling is left out, which can move the gradients at and beside Sn. In our tests it moved some heavy elements' by next to nothing, and Bi's in Bi₂Se₃ by over half.", "The remaining notes are on the crystal's structure and ground state.", "The gap in r²SCAN+rVV10 is typically 20 to 30% too narrow, by our tests."], "structure": {"cell": {"a": 6.753, "b": 8.178, "c": 8.402, "alpha": 105.37, "beta": 91.05, "gamma": 110.82}, "sites": [["Rb", "2i", 0.3718, 0.5324, 0.7394], ["Cd", "1a", 0, 0, 0], ["Cd", "2i", 0.1682, 0.9475, 0.613], ["Sn", "2i", 0.2539, 0.8138, 0.2127], ["S", "2i", 0.0153, 0.6988, 0.9605], ["S", "2i", 0.1663, 0.6569, 0.4194], ["S", "2i", 0.2315, 0.1097, 0.3555], ["S", "2i", 0.4019, 0.1722, 0.8665]], "relaxed_in": "r²SCAN+rVV10", "starting_structure": "a calculated one from the Open Quantum Materials Database"}, "values": {"sites": {"Sn": {"isomer_shift_mm_per_s": 1.35, "quadrupole_splitting_mm_per_s": -0.84, "Vzz_1e21_V_per_m2": 9.49, "asymmetry": 0.66, "Vzz_axis": "at 69° to its shortest bond (to S)"}}}, "ground_state": {"method": "r²SCAN+rVV10", "program": "dft", "energy_above_hull_meV_per_atom": 64, "magnetic_order": "none"}, "notes_on_the_results": {"notes": ["By Löwdin's projections, Sn's valence shell holds 1.17 s and 2.03 p electrons, of which the p orbital along the axis of Vzz holds 0.64 electrons, and the two across it 0.70 each on average. These counts move charge from anions to cations, so they compare only between sites with like neighbours, and to about 0.03 electron. In our tests an imbalance of under 0.2 electron followed the gradient poorly. In a few test crystals an s electron was worth about +3.6 mm/s of shift, and a p electron −0.4."]}, "run_times": {"this_property": ["r²SCAN+rVV10 single point with electric field gradients (15 atoms, 120 k-points): 22 s on 16 vCPUs (Intel Xeon).", "r²SCAN+rVV10 single point (15 atoms, 120 k-points): 23 s on 16 vCPUs (Intel Xeon).", "Together these used 12 vCPU-minutes."]}}